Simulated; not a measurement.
{"formula": "HfAgIn2", "space_group": "P4/mmm", "property": "relaxed structure and formation energy", "method": {"name": "r²SCAN", "program": "dft", "known_error": "On alloys and other crystals with few anions or none in our tests, it missed measured formation enthalpies by 0.05 eV per atom and volumes by 1.5% on average. Its competing phases and elements may have used any of our builds. Put on one zero, their energies agreed within 0.13 meV per atom in nine of ten, but about one magnetic run in fifty ended in another state."}, "notes": ["A learned potential took the relaxation's first steps, and DFT finished it. No distortion of lower symmetry was looked for, except any that an order of spins or orbitals brings, so the crystal may be unstable against one.", "The values with spin–orbit coupling rest on a further run, with no atom moved. All the others leave it out.", "The hull is built from a list of measured and predicted phases of these elements, in the same method. Most of those were relaxed by a learned potential and then loosely by DFT, which in a few left the potential's cell as it was.", "In our tests the cohesive energies of 22 transition metals missed by 0.4 eV per atom on average, and a compound carries its elements' errors in proportion.", "The states at the Fermi level are averaged over about 0.1 eV.", "The formation energy is relative to hcp Hf, fcc Ag and tetragonal In."], "values": {"formation_energy_eV_per_atom": -0.129, "energy_above_hull_meV_per_atom": 61, "cohesive_energy_eV_per_atom": 3.64, "band_gap_eV": 0.0, "states_at_fermi_level_per_eV_per_atom": 0.45, "unenhanced_sommerfeld_coefficient_mJ_per_K2_per_mol_of_atoms": 1.06, "density_g_per_cm3": 10.4, "volume_Å3_per_atom": 20.59, "magnetic_order": "none", "formation_energy_with_spin_orbit_eV_per_atom": -0.131, "band_gap_with_spin_orbit_eV": 0.0, "states_at_fermi_level_with_spin_orbit_per_eV_per_atom": 0.45, "dimensions_of_bonding": 3, "is_polar": false, "nearest_neighbours_Å": {"Ag–In": 2.99, "Hf–In": 3.1}, "neighbours": {"Hf": "8 In at 3.10 Å and 4 Hf at 3.16 Å [cuboctahedron]", "Ag": "8 In at 2.99 Å and 4 Ag at 3.16 Å [cuboctahedron]", "In": "4 Ag at 2.99 Å, 4 Hf at 3.10 Å and 4 In at 3.16 Å [cuboctahedron]"}, "lowest_mixture_of_other_formulas": [{"formula": "Hf2In5", "space_group": "P4/mbm", "share_of_atoms": 0.5, "formation_energy_eV_per_atom": -0.251, "structure_is_from": "the Materials Project"}, {"formula": "Ag7In", "space_group": "Fm-3m", "share_of_atoms": 0.286, "formation_energy_eV_per_atom": -0.032, "structure_is_from": "Alexandria"}, {"formula": "HfIn", "space_group": "P4/mmm", "share_of_atoms": 0.214, "formation_energy_eV_per_atom": -0.257, "structure_is_by_analogy": true}], "energy_above_that_mixture_meV_per_atom": 61}, "structure": {"cell": {"a": 3.16, "c": 8.248}, "sites": [["Hf", "1a", 0, 0, 0], ["Ag", "1b", 0, 0, 0.5], ["In", "2h", 0.5, 0.5, 0.26]], "relaxed_in": "r²SCAN", "before_relaxation": {"source": "a calculated one from the Alexandria database", "space_group": "P4/mmm", "cell": {"a": 3.159, "c": 8.466}, "sites": [["Hf", "1a", 0, 0, 0], ["Ag", "1b", 0, 0, 0.5], ["In", "2h", 0.5, 0.5, 0.2579]]}}, "notes_on_the_results": {"notes": ["Another structure of this formula, one from Alexandria in space group P4/mmm too but with its atoms arranged differently, lies 49 meV per atom below the crystal. That structure has a formation energy of −0.178 eV per atom and 20.4 Å³ per atom, and is listed with 4 atoms in its primitive cell. On its own mesh of k-points, that structure's gap is zero in r²SCAN.", "No lower state came from starting with parallel or opposed spins."]}, "run_times": {"relaxation_and_ground_state": ["The learned potential PET-MAD, first guess at the structure, which DFT may not use (4 atoms): 10 s on 4 vCPUs (Intel Xeon).", "r²SCAN single point, 11 runs: from 8 s (4 atoms, 512 k-points, light settings) to 24 s (8 atoms, 256 k-points, spin-polarised, light settings) on 4 vCPUs (Intel Xeon), summing to 3.1 min.", "r²SCAN relaxation (4 atoms, 432 k-points, 7 steps): 16 s on 4 vCPUs (Intel Xeon).", "r²SCAN relaxation (4 atoms, 2,560 k-points, 5 steps): 11 s on 16 vCPUs (AMD EPYC).", "r²SCAN single point with band energies (4 atoms, 588 k-points, bands at 247 k-points): 36 s on 4 vCPUs (Intel Xeon).", "r²SCAN single point with density of states (4 atoms, 2,000 k-points): 49 s on 4 vCPUs (Intel Xeon).", "r²SCAN+SOC single point with density of states (4 atoms, 2,000 k-points): 14 s on 16 vCPUs (AMD EPYC).", "Together these used 27 vCPU-minutes."]}}